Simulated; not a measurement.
{"material": "Si₀.₆₈₇₅Ge₀.₃₁₂₅/Si₀.₄₃₇₅Ge₀.₅₆₂₅ on Si(001)", "family": "junctions of silicon, germanium and tin", "design": {"substrate": "Si", "face": "001", "first": "Si0.6875Ge0.3125", "second": "Si0.4375Ge0.5625"}, "junction": "Si₀.₆₈₇₅Ge₀.₃₁₂₅/Si₀.₄₃₇₅Ge₀.₅₆₂₅ on Si(001)", "substrate": "Si", "face": "001", "method": "VASP. Each layer is strained to the substrate's lattice and relaxed in r²SCAN+rVV10. Its band edges are HSE06's, plus the shift that spin–orbit coupling gives the valence edge in r²SCAN. A superlattice of the two, relaxed in r²SCAN, lines them up. An alloy's conduction edge is the centre of its lowest unfolded valley. Its valence edge comes from the centre of its cell's three top levels, split again by the standard three-band formula, with its parents' calculated splitting under this strain and the cell's own strength of spin–orbit coupling.", "check_against_measurements": {"summary": "Against 19 measured junctions on (001), the barrier for holes missed by 0.10 eV on average, which passed narrowly. Most were measured by only one laboratory each, 17 have pure silicon as one side, and only three differ in tin, by up to 10%. The four barriers for electrons all join silicon to alloys with at most 35% germanium, so those in germanium-rich or tin alloys are unchecked, as are junctions of germanium with its tin alloys, the (110) face and the gaps.", "properties": {"barrier for holes": {"bar": "met", "least_change_taken_as_resolved": "0.2 eV"}, "barrier for electrons": {"bar": "missed, with only four measured junctions against the six needed, though those were 0.05 eV off on average", "least_change_taken_as_resolved": "0.2 eV"}}}, "limits": "The atoms are at rest and the interfaces abrupt. Each layer is taken as coherent and uniform, whether or not it could be grown so. This method's gaps are mostly too small, by up to about 0.3 eV in cubic III–V compounds, 0.5 in cubic II–VI ones and 0.9 in ZnO, so it can close a narrow gap that is really open. Against the centre of the top levels in cells of 256 atoms, in r²SCAN without spin–orbit coupling, an alloy's valence edge was mostly within 0.04 eV, but up to 0.12 too low in alloys of very unlike anions, whose highest, partly localised level lay up to 0.18 above it. The small cell also mixes the valleys, so the conduction edge can lie 0.3 eV above the cell's lowest level, and is then uncertain by about 0.1.", "definition": "A barrier is the step in energy that a carrier meets in passing from the first layer into the second, as the mean of the superlattice's two interfaces. For electrons it is the second layer's conduction edge less the first's, and for holes the first layer's valence edge less the second's.", "barriers_eV": {"HSE06": {"electrons": 0.096, "holes": -0.238}, "HSE06 with spin–orbit coupling": {"electrons": 0.096, "holes": -0.258}}, "alignment_as_calculated": "of type II, with electrons in the first layer and holes in the second, whose edges lie 0.64 eV apart, though its smaller barrier is near enough to zero for the method's error to change the type", "first_layer": {"material": "Si0.6875Ge0.3125", "cell": "one special quasirandom structure of 32 atoms", "unstrained_a_by_Vegards_law_A": 5.5, "mean_strain_in_plane_percent": -1.24, "strain_along_growth_axis_percent": 0.69, "mean_tensile_stress_in_plane_GPa": -2.0, "mean_bond_lengths_A": {"Ge–Ge": 2.417, "Si–Ge": 2.381, "Si–Si": 2.345}, "band_gap_eV": {"HSE06": 0.94, "HSE06 with spin–orbit coupling": 0.896}, "HSE06_valleys_above_conduction_edge_eV": {"Δ": [0.0, 0.0, 0.15], "X": [0.12, 0.11, 0.25], "L": [0.8, 0.81, 0.81, 0.8], "Γ": [2.15]}, "splitting_of_top_two_valence_bands_from_its_parents_under_this_strain_eV": 0.064, "small_cells_own_highest_level_above_the_valence_edge_eV": -0.001, "structure_before_relaxing": {"cell_A": [[7.682, 0.0, 0.0], [0.0, 7.682, 0.0], [0.0, 0.0, 11.129]], "symbols": ["Si", "Si", "Ge", "Si", "Ge", "Si", "Si", "Si", "Si", "Si", "Si", "Si", "Si", "Ge", "Si", "Si", "Ge", "Si", "Ge", "Si", "Si", "Si", "Si", "Si", "Si", "Ge", "Ge", "Ge", "Ge", "Ge", "Si", "Si"], "positions_A": [[0.0, 0.0, 0.696], [1.92, 0.0, 2.087], [1.92, 1.92, 3.478], [0.0, 1.92, 4.869], [0.0, 0.0, 6.26], [1.92, 0.0, 7.651], [1.92, 1.92, 9.043], [0.0, 1.92, 10.434], [0.0, 3.841, 0.696], [1.92, 3.841, 2.087], [1.92, 5.762, 3.478], [0.0, 5.762, 4.869], [0.0, 3.841, 6.26], [1.92, 3.841, 7.651], [1.92, 5.762, 9.043], [0.0, 5.762, 10.434], [3.841, 0.0, 0.696], [5.762, 0.0, 2.087], [5.762, 1.92, 3.478], [3.841, 1.92, 4.869], [3.841, 0.0, 6.26], [5.762, 0.0, 7.651], [5.762, 1.92, 9.043], [3.841, 1.92, 10.434], [3.841, 3.841, 0.696], [5.762, 3.841, 2.087], [5.762, 5.762, 3.478], [3.841, 5.762, 4.869], [3.841, 3.841, 6.26], [5.762, 3.841, 7.651], [5.762, 5.762, 9.043], [3.841, 5.762, 10.434]]}, "structure_after_relaxing": {"cell_A": [[7.682, 0.0, 0.0], [0.0, 7.682, 0.0], [0.0, 0.0, 11.075]], "symbols": ["Si", "Si", "Ge", "Si", "Ge", "Si", "Si", "Si", "Si", "Si", "Si", "Si", "Si", "Ge", "Si", "Si", "Ge", "Si", "Ge", "Si", "Si", "Si", "Si", "Si", "Si", "Ge", "Ge", "Ge", "Ge", "Ge", "Si", "Si"], "positions_A": [[0.004, 0.001, 0.683], [1.889, -0.02, 2.068], [1.917, 1.92, 3.451], [0.005, 1.936, 4.865], [0.007, -0.003, 6.252], [1.94, 0.004, 7.65], [1.914, 1.896, 9.023], [0.007, 1.907, 10.388], [0.027, 3.84, 0.651], [1.919, 3.86, 2.045], [1.892, 5.761, 3.428], [0.029, 5.745, 4.845], [0.005, 3.844, 6.205], [1.888, 3.838, 7.645], [1.917, 5.787, 9.018], [0.003, 5.776, 10.384], [3.837, -0.004, 0.689], [5.793, 0.004, 2.048], [5.765, 1.894, 3.474], [3.836, 1.886, 4.861], [3.834, 0.021, 6.273], [5.742, 0.0, 7.646], [5.768, 1.901, 9.028], [3.833, 1.936, 10.369], [3.811, 3.844, 0.655], [5.76, 3.836, 2.023], [5.791, 5.785, 3.45], [3.811, 5.799, 4.839], [3.839, 3.821, 6.224], [5.796, 3.842, 7.639], [5.765, 5.783, 9.023], [3.837, 5.745, 10.363]]}}, "second_layer": {"material": "Si0.4375Ge0.5625", "cell": "one special quasirandom structure of 32 atoms", "unstrained_a_by_Vegards_law_A": 5.555, "mean_strain_in_plane_percent": -2.21, "strain_along_growth_axis_percent": 1.36, "mean_tensile_stress_in_plane_GPa": -3.6, "mean_bond_lengths_A": {"Ge–Ge": 2.417, "Si–Ge": 2.376, "Si–Si": 2.338}, "band_gap_eV": {"HSE06": 0.798, "HSE06 with spin–orbit coupling": 0.733}, "HSE06_valleys_above_conduction_edge_eV": {"Δ": [0.0, 0.0, 0.31], "X": [0.14, 0.14, 0.43], "L": [0.56, 0.58, 0.57, 0.54], "Γ": [1.69]}, "splitting_of_top_two_valence_bands_from_its_parents_under_this_strain_eV": 0.1, "small_cells_own_highest_level_above_the_valence_edge_eV": 0.002, "structure_before_relaxing": {"cell_A": [[7.682, 0.0, 0.0], [0.0, 7.682, 0.0], [0.0, 0.0, 11.346]], "symbols": ["Si", "Ge", "Ge", "Si", "Si", "Si", "Ge", "Si", "Ge", "Ge", "Si", "Si", "Ge", "Ge", "Si", "Ge", "Ge", "Si", "Ge", "Si", "Ge", "Si", "Ge", "Ge", "Ge", "Ge", "Si", "Ge", "Ge", "Si", "Si", "Ge"], "positions_A": [[0.0, 0.0, 0.709], [1.92, 0.0, 2.127], [1.92, 1.92, 3.546], [0.0, 1.92, 4.964], [0.0, 0.0, 6.382], [1.92, 0.0, 7.801], [1.92, 1.92, 9.219], [0.0, 1.92, 10.637], [0.0, 3.841, 0.709], [1.92, 3.841, 2.127], [1.92, 5.762, 3.546], [0.0, 5.762, 4.964], [0.0, 3.841, 6.382], [1.92, 3.841, 7.801], [1.92, 5.762, 9.219], [0.0, 5.762, 10.637], [3.841, 0.0, 0.709], [5.762, 0.0, 2.127], [5.762, 1.92, 3.546], [3.841, 1.92, 4.964], [3.841, 0.0, 6.382], [5.762, 0.0, 7.801], [5.762, 1.92, 9.219], [3.841, 1.92, 10.637], [3.841, 3.841, 0.709], [5.762, 3.841, 2.127], [5.762, 5.762, 3.546], [3.841, 5.762, 4.964], [3.841, 3.841, 6.382], [5.762, 3.841, 7.801], [5.762, 5.762, 9.219], [3.841, 5.762, 10.637]]}, "structure_after_relaxing": {"cell_A": [[7.682, 0.0, 0.0], [0.0, 7.682, 0.0], [0.0, 0.0, 11.261]], "symbols": ["Si", "Ge", "Ge", "Si", "Si", "Si", "Ge", "Si", "Ge", "Ge", "Si", "Si", "Ge", "Ge", "Si", "Ge", "Ge", "Si", "Ge", "Si", "Ge", "Si", "Ge", "Ge", "Ge", "Ge", "Si", "Ge", "Ge", "Si", "Si", "Ge"], "positions_A": [[-0.029, 0.014, 0.704], [1.887, -0.02, 2.116], [1.914, 1.913, 3.576], [-0.008, 1.889, 4.97], [-0.001, -0.014, 6.335], [1.888, -0.023, 7.725], [1.882, 1.88, 9.151], [-0.01, 1.889, 10.579], [-0.0, 3.828, 0.676], [1.908, 3.864, 2.146], [1.884, 5.773, 3.544], [-0.007, 5.795, 4.918], [-0.03, 3.855, 6.305], [1.909, 3.861, 7.751], [1.911, 5.796, 9.122], [-0.007, 5.797, 10.524], [3.871, -0.016, 0.732], [5.795, -0.022, 2.117], [5.769, 1.88, 3.547], [3.85, 1.906, 4.947], [3.841, 0.012, 6.363], [5.793, -0.021, 7.725], [5.8, 1.914, 9.122], [3.849, 1.909, 10.552], [3.841, 3.858, 0.704], [5.774, 3.862, 2.145], [5.799, 5.797, 3.519], [3.848, 5.773, 4.888], [3.872, 3.826, 6.334], [5.775, 3.863, 7.749], [5.771, 5.77, 9.097], [3.848, 5.775, 10.494]]}}, "superlattice_before_relaxing": {"cell_A": [[7.682, 0.0, 0.0], [0.0, 7.682, 0.0], [0.0, 0.0, 33.505]], "symbols": ["Si", "Si", "Ge", "Si", "Ge", "Si", "Si", "Si", "Si", "Si", "Si", "Si", "Si", "Ge", "Si", "Si", "Ge", "Si", "Ge", "Si", "Si", "Si", "Si", "Si", "Si", "Ge", "Ge", "Ge", "Ge", "Ge", "Si", "Si", "Si", "Si", "Ge", "Si", "Si", "Si", "Si", "Si", "Ge", "Si", "Ge", "Si", "Si", "Ge", "Ge", "Ge", "Si", "Ge", "Ge", "Si", "Si", "Si", "Ge", "Si", "Ge", "Ge", "Si", "Si", "Ge", "Ge", "Si", "Ge", "Ge", "Si", "Ge", "Si", "Ge", "Si", "Ge", "Ge", "Ge", "Ge", "Si", "Ge", "Ge", "Si", "Si", "Ge", "Si", "Ge", "Ge", "Si", "Ge", "Ge", "Si", "Si", "Ge", "Si", "Ge", "Si", "Ge", "Ge", "Si", "Ge"], "positions_A": [[0.004, 0.001, 0.683], [1.889, 7.662, 2.068], [1.917, 1.92, 3.451], [0.005, 1.936, 4.865], [0.007, 7.679, 6.252], [1.94, 0.004, 7.65], [1.914, 1.896, 9.023], [0.007, 1.907, 10.388], [0.027, 3.84, 0.651], [1.919, 3.86, 2.045], [1.892, 5.761, 3.428], [0.029, 5.745, 4.845], [0.005, 3.844, 6.205], [1.888, 3.838, 7.645], [1.917, 5.787, 9.018], [0.003, 5.776, 10.384], [3.837, 7.678, 0.689], [5.793, 0.004, 2.048], [5.765, 1.894, 3.474], [3.836, 1.886, 4.861], [3.834, 0.021, 6.273], [5.742, 0.0, 7.646], [5.768, 1.901, 9.028], [3.833, 1.936, 10.369], [3.811, 3.844, 0.655], [5.76, 3.836, 2.023], [5.791, 5.785, 3.45], [3.811, 5.799, 4.839], [3.839, 3.821, 6.224], [5.796, 3.842, 7.639], [5.765, 5.783, 9.023], [3.837, 5.745, 10.363], [0.004, 0.001, 11.758], [1.889, 7.662, 13.143], [1.917, 1.92, 14.526], [0.005, 1.936, 15.94], [0.027, 3.84, 11.727], [1.919, 3.86, 13.121], [1.892, 5.761, 14.504], [0.029, 5.745, 15.92], [3.837, 7.678, 11.764], [5.793, 0.004, 13.123], [5.765, 1.894, 14.549], [3.836, 1.886, 15.936], [3.811, 3.844, 11.731], [5.76, 3.836, 13.099], [5.791, 5.785, 14.525], [3.811, 5.799, 15.914], [7.653, 0.014, 17.317], [1.887, 7.662, 18.729], [1.914, 1.913, 20.189], [7.674, 1.889, 21.583], [7.681, 7.668, 22.948], [1.888, 7.659, 24.338], [1.882, 1.88, 25.764], [7.672, 1.889, 27.192], [7.682, 3.828, 17.289], [1.908, 3.864, 18.759], [1.884, 5.773, 20.157], [7.675, 5.795, 21.531], [7.652, 3.855, 22.918], [1.909, 3.861, 24.364], [1.911, 5.796, 25.735], [7.675, 5.797, 27.137], [3.871, 7.666, 17.345], [5.795, 7.66, 18.73], [5.769, 1.88, 20.16], [3.85, 1.906, 21.56], [3.841, 0.012, 22.976], [5.793, 7.661, 24.338], [5.8, 1.914, 25.735], [3.849, 1.909, 27.165], [3.841, 3.858, 17.317], [5.774, 3.862, 18.759], [5.799, 5.797, 20.132], [3.848, 5.773, 21.501], [3.872, 3.826, 22.947], [5.775, 3.863, 24.362], [5.771, 5.77, 25.71], [3.848, 5.775, 27.107], [7.653, 0.014, 28.578], [1.887, 7.662, 29.99], [1.914, 1.913, 31.451], [7.674, 1.889, 32.844], [7.682, 3.828, 28.55], [1.908, 3.864, 30.02], [1.884, 5.773, 31.418], [7.675, 5.795, 32.792], [3.871, 7.666, 28.606], [5.795, 7.66, 29.991], [5.769, 1.88, 31.421], [3.85, 1.906, 32.821], [3.841, 3.858, 28.579], [5.774, 3.862, 30.02], [5.799, 5.797, 31.393], [3.848, 5.773, 32.762]]}, "superlattice_after_relaxing": {"cell_A": [[7.682, 0.0, 0.0], [0.0, 7.682, 0.0], [0.0, 0.0, 33.505]], "symbols": ["Si", "Si", "Ge", "Si", "Ge", "Si", "Si", "Si", "Si", "Si", "Si", "Si", "Si", "Ge", "Si", "Si", "Ge", "Si", "Ge", "Si", "Si", "Si", "Si", "Si", "Si", "Ge", "Ge", "Ge", "Ge", "Ge", "Si", "Si", "Si", "Si", "Ge", "Si", "Si", "Si", "Si", "Si", "Ge", "Si", "Ge", "Si", "Si", "Ge", "Ge", "Ge", "Si", "Ge", "Ge", "Si", "Si", "Si", "Ge", "Si", "Ge", "Ge", "Si", "Si", "Ge", "Ge", "Si", "Ge", "Ge", "Si", "Ge", "Si", "Ge", "Si", "Ge", "Ge", "Ge", "Ge", "Si", "Ge", "Ge", "Si", "Si", "Ge", "Si", "Ge", "Ge", "Si", "Ge", "Ge", "Si", "Si", "Ge", "Si", "Ge", "Si", "Ge", "Ge", "Si", "Ge"], "positions_A": [[0.005, -0.004, 0.677], [1.883, 7.661, 2.075], [1.915, 1.922, 3.454], [0.005, 1.936, 4.871], [0.008, 7.679, 6.257], [1.941, 0.004, 7.652], [1.914, 1.896, 9.023], [0.008, 1.905, 10.385], [0.023, 3.846, 0.66], [1.919, 3.862, 2.046], [1.891, 5.76, 3.433], [0.03, 5.746, 4.85], [0.006, 3.845, 6.208], [1.888, 3.838, 7.648], [1.918, 5.788, 9.018], [0.004, 5.777, 10.381], [3.836, 7.694, 0.712], [5.799, 0.002, 2.055], [5.768, 1.895, 3.479], [3.836, 1.884, 4.863], [3.834, 0.022, 6.277], [5.742, 0.001, 7.648], [5.768, 1.9, 9.029], [3.833, 1.938, 10.366], [3.816, 3.832, 0.665], [5.761, 3.838, 2.032], [5.793, 5.786, 3.458], [3.811, 5.802, 4.843], [3.838, 3.82, 6.226], [5.796, 3.842, 7.642], [5.764, 5.783, 9.024], [3.836, 5.744, 10.362], [0.004, 0.001, 11.755], [1.891, 7.663, 13.136], [1.916, 1.917, 14.525], [0.003, 1.894, 15.94], [0.029, 3.84, 11.717], [1.913, 3.858, 13.117], [1.884, 5.762, 14.494], [0.026, 5.783, 15.917], [3.837, 7.679, 11.758], [5.79, 0.005, 13.116], [5.766, 1.896, 14.542], [3.839, 1.915, 15.929], [3.81, 3.843, 11.73], [5.766, 3.833, 13.086], [5.798, 5.782, 14.51], [3.812, 5.768, 15.886], [7.671, -0.004, 17.308], [1.883, 7.668, 18.745], [1.911, 1.912, 20.205], [7.672, 1.887, 21.591], [7.679, 7.666, 22.95], [1.888, 7.658, 24.336], [1.881, 1.878, 25.765], [7.67, 1.886, 27.191], [7.687, 3.843, 17.295], [1.909, 3.857, 18.774], [1.886, 5.772, 20.162], [7.674, 5.796, 21.529], [7.65, 3.857, 22.918], [1.908, 3.861, 24.365], [1.911, 5.797, 25.735], [7.672, 5.8, 27.135], [3.856, 7.698, 17.345], [5.8, 7.661, 18.716], [5.773, 1.876, 20.16], [3.853, 1.906, 21.562], [3.842, 0.012, 22.977], [5.793, 7.66, 24.338], [5.8, 1.913, 25.733], [3.851, 1.906, 27.165], [3.836, 3.827, 17.324], [5.773, 3.86, 18.762], [5.797, 5.801, 20.127], [3.85, 5.774, 21.502], [3.875, 3.826, 22.949], [5.776, 3.863, 24.364], [5.771, 5.77, 25.707], [3.85, 5.777, 27.104], [7.648, 0.013, 28.58], [1.884, 7.661, 29.983], [1.915, 1.916, 31.432], [7.688, 1.917, 32.838], [7.681, 3.828, 28.543], [1.906, 3.867, 30.009], [1.88, 5.771, 31.408], [7.683, 5.768, 32.802], [3.875, 7.664, 28.61], [5.796, 7.66, 30.006], [5.768, 1.894, 31.43], [3.836, 1.931, 32.819], [3.841, 3.859, 28.572], [5.774, 3.863, 30.013], [5.803, 5.785, 31.401], [3.84, 5.751, 32.758]]}, "run_times": ["r²SCAN+rVV10 relaxation of a strained layer in VASP, 2 runs (32 atoms): 845 to 1,274 s each on 16 vCPUs (AMD EPYC, Intel Xeon).", "r²SCAN and HSE06 levels of a strained layer in VASP, 2 runs (32 atoms): 1,173 to 2,419 s each on 16 vCPUs (AMD EPYC).", "r²SCAN levels of a strained layer, without and with spin–orbit coupling, in VASP, 2 runs (32 atoms): 397 to 833 s each on 16 vCPUs (AMD EPYC, Intel Xeon).", "r²SCAN relaxation of the superlattice in VASP (96 atoms): 469 s on 60 vCPUs (Intel Xeon)."]}